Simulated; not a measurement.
{"formula": "FePd12In3", "space_group": "P4/mmm", "property": "altermagnetism and spin splitting", "method": {"name": "r²SCAN", "program": "dft", "known_error": "Its classing of a given order agreed with a second analysis for all 137 antiferromagnets in our tests, so it is as sure as the calculated order and structure."}, "notes": ["These values belong to the calculated collinear order, which may well not be the real one, and another order would have others.", "The remaining notes are on the crystal's structure and ground state.", "r²SCAN puts the magnetic metals Cr, Fe and Co too low in energy beside many of their compounds, so one that has been made can seem unstable, most of all where that element is among its competing phases.", "r²SCAN can give a metal moments that are too large, or that the real one lacks, and can choose the wrong order."], "caution": "The crystal's structure or ground state is in some doubt; see the notes after the results.", "values": {"is_altermagnet": false, "largest_spin_moment_within_a_sphere_μB": 3.56}, "structure": {"cell": {"a": 3.977, "c": 15.768}, "sites": [["Fe", "1a", 0, 0, 0], ["Pd", "1c", 0.5, 0.5, 0], ["Pd", "1d", 0.5, 0.5, 0.5], ["Pd", "2h", 0.5, 0.5, 0.2435], ["Pd", "4i", 0, 0.5, 0.1159], ["Pd", "4i", 0, 0.5, 0.3719], ["In", "1b", 0, 0, 0.5], ["In", "2g", 0, 0, 0.2454]], "relaxed_in": "r²SCAN", "starting_structure": "a calculated one from the Alexandria database"}, "ground_state": {"method": "r²SCAN", "program": "dft", "energy_above_hull_meV_per_atom": 24, "magnetic_order": "antiferromagnetic", "kind_of_order_is_decided_in_this_method": false}, "notes_on_the_results": {"notes": ["In the calculated order, spins are parallel out to 14.34 Å, and opposed in all of the Fe–Fe pairs at 15.77 Å and in none at 15.91 Å. The real crystal's pattern can be another.", "It isn't an altermagnet, since a translation takes one spin's atoms to the other's, which makes the two spins' bands the same at every k-point. None of the orders that were searched is one.", "The remaining notes are on the crystal's structure and ground state.", "The magnetic order is undecided, since the lowest states are too close to rank with confidence."]}}